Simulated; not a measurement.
{"formula": "V4Pd5Pt4", "space_group": "I4/m", "property": "relaxed structure and formation energy", "method": {"name": "r²SCAN", "program": "dft", "known_error": "On magnetic metals in our tests, it missed measured formation enthalpies by 0.08 eV per atom and volumes by 2% on average. Its competing phases and elements may have used any of our builds. Put on one zero, their energies agreed within 0.13 meV per atom in nine of ten, but about one magnetic run in fifty ended in another state."}, "notes": ["A learned potential took the relaxation's first steps, and DFT finished it. No distortion of lower symmetry was looked for, except any that an order of spins or orbitals brings, so the crystal may be unstable against one.", "The values with spin–orbit coupling rest on a further run, with no atom moved and the spins started along c. All the others leave it out.", "The hull is built from a list of measured and predicted phases of these elements, in the same method. Most of those were relaxed by a learned potential and then loosely by DFT, which in a few left the potential's cell as it was.", "In our tests the cohesive energies of 22 transition metals missed by 0.4 eV per atom on average, and a compound carries its elements' errors in proportion.", "The states at the Fermi level are averaged over about 0.1 eV.", "A label such as Pd1 counts that element's sites, in the structure's order.", "The formation energy is relative to bcc V, fcc Pd (ferromagnetic in r²SCAN, unlike the real metal; the moments lower that metal by about 10 meV per Pd atom) and fcc Pt.", "Our list of phases has no other structure of this formula, so none was compared.", "r²SCAN can give a metal moments that are too large, or that the real one lacks, and can choose the wrong order."], "structure": {"cell": {"a": 9.839, "c": 3.921}, "sites": [["V", "8h", 0.1503, 0.2363, 0], ["Pd", "2a", 0, 0, 0], ["Pd", "8h", 0.3103, 0.4547, 0], ["Pt", "8h", 0.0844, 0.6239, 0]], "relaxed_in": "r²SCAN", "before_relaxation": {"source": "a calculated one from the Alexandria database", "space_group": "I4/m", "cell": {"a": 9.899, "c": 3.941}, "sites": [["V", "8h", 0.1493, 0.2367, 0], ["Pd", "2a", 0, 0, 0], ["Pd", "8h", 0.3102, 0.4534, 0], ["Pt", "8h", 0.0863, 0.6242, 0]]}}, "values": {"formation_energy_eV_per_atom": -0.402, "energy_above_hull_meV_per_atom": 64, "cohesive_energy_eV_per_atom": 5.16, "band_gap_eV": 0.0, "states_at_fermi_level_per_eV_per_atom": 0.77, "unenhanced_sommerfeld_coefficient_mJ_per_K2_per_mol_of_atoms": 1.83, "density_g_per_cm3": 13.26, "volume_Å3_per_atom": 14.6, "magnetic_order": "antiferromagnetic", "kind_of_order_is_decided_in_this_method": true, "net_moment_μB_per_formula_unit": 0.0, "formation_energy_with_spin_orbit_eV_per_atom": -0.393, "band_gap_with_spin_orbit_eV": 0.0, "states_at_fermi_level_with_spin_orbit_per_eV_per_atom": 0.78, "dimensions_of_bonding": 3, "is_polar": false, "nearest_neighbours_Å": {"V–Pt": 2.65, "V–Pd": 2.66, "Pd–Pd": 2.71}, "neighbours": {"V": "4 Pt (2 at 2.65, 1 at 2.68 and 1 at 2.69 Å), 6 Pd at 2.66 to 2.79 Å and 2 V at 2.79 Å [cuboctahedron]", "Pd1": "8 Pd at 2.74 Å and 4 V at 2.76 Å [cuboctahedron]", "Pd2": "5 V (1 at 2.66, 2 at 2.74 and 2 at 2.79 Å), 3 Pt (2 at 2.71 and 1 at 2.78 Å) and 4 Pd (2 at 2.71 and 2 at 2.74 Å) [cuboctahedron]", "Pt": "4 V (2 at 2.65, 1 at 2.68 and 1 at 2.69 Å), 3 Pd (2 at 2.71 and 1 at 2.78 Å) and 5 Pt (4 at 2.86 and 1 at 2.95 Å) [cuboctahedron]"}, "lowest_mixture_of_other_formulas": [{"formula": "VPdPt", "space_group": "Cmcm", "share_of_atoms": 0.846, "formation_energy_eV_per_atom": -0.498, "structure_is_from": "our own calculations"}, {"formula": "VPd8", "space_group": "I4/mmm", "share_of_atoms": 0.115, "formation_energy_eV_per_atom": -0.173, "structure_is_by_analogy": true}, {"formula": "VPt2", "space_group": "Immm", "share_of_atoms": 0.038, "formation_energy_eV_per_atom": -0.615, "structure_is_from": "the Materials Project"}], "energy_above_that_mixture_meV_per_atom": 64}, "run_times": {"relaxation_and_ground_state": ["The learned potential PET-OMat, first guess at the structure, which DFT may not use (13 atoms): 11 s on 4 vCPUs (AMD EPYC).", "r²SCAN single point, 2 runs (13 atoms): 15 s (48 k-points, spin-polarised) and 23 s (320 k-points, light settings) on 4 vCPUs (Intel Xeon).", "r²SCAN single point, 13 runs (spin-polarised): from 14 s (13 atoms, 320 k-points, light settings) to 1.9 min (26 atoms, 160 k-points, light settings) on 16 vCPUs, summing to 9.9 min.", "r²SCAN relaxation, 2 runs (13 atoms, 192 k-points, spin-polarised, 5 steps): 14 to 25 s each on 16 vCPUs.", "r²SCAN single point with band energies (13 atoms, 648 k-points, bands at 370 k-points, spin-polarised): 2.1 min on 16 vCPUs (Intel Xeon).", "r²SCAN single point with density of states (13 atoms, 162 k-points, 1,296-point k-mesh for the density of states, spin-polarised): 24 s on 16 vCPUs (AMD EPYC).", "r²SCAN+SOC single point with density of states (13 atoms, 162 k-points, 1,296-point k-mesh for the density of states): 3.3 min on 16 vCPUs (Intel Xeon).", "Together these used 4.4 vCPU-hours."]}}